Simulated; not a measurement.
{"formula": "Ba2Sr2Pd3", "space_group": "C2/m", "property": "Bader charges", "method": {"name": "r²SCAN, with Bader's analysis of the density", "program": "our DFT code", "known_error": "In our tests on over 100 crystals, our DFT code's and VASP's mean charges of an element differed by 0.01 e in the median, and by about 0.3 e at most, in perchlorates, where our DFT code's match a calculation with all the electrons."}, "notes": ["Sites are numbered by element in the order of the structure's list, and are given only where an element's atoms differ by 0.05 e or more.", "A Bader charge is not an oxidation state: in a salt it's usually smaller, and in an alloy it also counts how the atoms share the space.", "Our own script averages the atoms' charges, and gives any maximum of the density on a bond between two like atoms of a non-metal or metalloid to those atoms.", "Electrons between the atoms, as in an electride, count as an atom's unless the density has a maximum there."], "caution": "The crystal's structure or ground state is in some doubt; see the notes after the results.", "values": {"mean_charges_e": {"Ba": 1.13, "Sr": 1.17, "Pd": -1.53}, "charges_of_unlike_sites_e": {"Pd1": -1.8, "Pd2": -1.4}, "mean_basin_volumes_Å3": {"Ba": 31.0, "Sr": 25.6, "Pd": 40.3}}, "structure": {"cell": {"a": 15.762, "b": 4.739, "c": 6.302, "beta": 95.85}, "sites": [["Ba", "4i", 0.3603, 0, 0.8842], ["Sr", "4i", 0.1124, 0, 0.6128], ["Pd", "2a", 0, 0, 0], ["Pd", "4i", 0.2666, 0, 0.3638]], "relaxed_in": "r²SCAN", "starting_structure": "a calculated one from the Alexandria database"}, "ground_state": {"method": "r²SCAN", "program": "our DFT code", "energy_above_hull_meV_per_atom": 78, "magnetic_order": "ferromagnetic", "kind_of_order_is_decided_in_this_method": false}, "notes_on_the_results": {"notes": ["The remaining notes are on the crystal's structure and ground state.", "The magnetic order is undecided, since no order with opposed spins was tried. DFT often gives a metal weak moments that the real one lacks, so this one's may not be real."]}, "run_times": {"this_property": ["Our DFT code, r²SCAN single point with Bader charges (7 atoms, 392 k-points, spin-polarised): 47 s on 16 vCPUs (AMD EPYC)."]}}